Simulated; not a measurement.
{"film": "amorphous In–Ga–Sn oxide (In:Ga:Sn = 1:1:1)", "defect": "an oxygen vacancy", "series": "Oxygen vacancies in amorphous In–Ga–Sn oxide (In:Ga:Sn = 1:1:1), from site to site", "method": "Plane-wave PAW DFT in our DFT code, at the one k-point (¼, ¼, ¼) and at the film's own fixed lattice. r²SCAN found the structures, with the middle of a smooth cutoff at 330 eV in the searches and then at 540 eV. HSE06, DD-PBE0 and HISS are single points at those structures, at 510 eV. DD-PBE0 has 1/ε∞ = 0.269 of exact exchange, by the film's calculated ε∞, and HISS is a double range-separated hybrid. An even number of electrons was relaxed without spin, and then tested for a lower magnetic state in r²SCAN, but in the hybrids only at saddles with a narrow gap. \"HSE06, relaxed\" is no single point, but has each structure converged again in HSE06. At each charge DFT relaxed starting structures about the site, and for a full shell that stayed there a learned potential proposed more. The lowest form at the site was taken, which needn't be the lowest in the cell. Where hops were searched, it then settled, step by step, into any lower minimum that it reaches with its electrons kept, either over less than 0.2 eV or, if that minimum is no hop away, by a way no higher than its lowest hop. Values are for the settled form unless they say otherwise. A vacancy lies at that O site of the perfect film which is left over when all O are matched to those by the least movement, so it can move while trapped electrons stay on some of the same metals. An ionised one often settles at another site, and its main level then includes that move. Annealing, which wasn't done, would let an ionised one find lower sites and the glass close up further about it, and so raise its levels. Where no other start held two electrons, some moved metals or an O by 1 to 3 Å to make room for them, and how fast such a form arises is unknown. A formation energy has the Fermi level at the conduction edge, counts O from ½O₂ and H from ½H₂ at rest, and has Kumagai and Oba's correction for a charge's images. A level (q/q′) is the Fermi level at which those charges tie. Levels are counted from the same method's conduction edge in the perfect cell, with its atoms at rest, so a negative one is in the gap and a positive one in the band. That edge is at Γ, from a 2×2×2 mesh. Electrons that spread over more than a quarter of the atoms are the band's, and give no value. Atoms' shares and charges, lengths and harmonic wavenumbers are r²SCAN's. A free energy adds the ideal gas and three modes for each atom that comes or goes, and no other change in the film's vibrations or edges. To see whether the glass itself had relaxed, each full shell's form was undone, with any missing O put back in the best of up to 25 holes. A form one hop away wasn't, and may include such a gain. It's the end of one of the lowest few hops, and others may end lower. A metal counts as bonded to O and to H within 2.65 and 2.45 Å for In, 2.35 and 2.2 Å for Ga and 2.6 and 2.35 Å for Sn. A bond to O is broken or made if it passes that by 0.15 Å on both sides. Coordinates are in Å from the O, the vacant site, the H or the middle of two H.", "film's_making": "The film is modelled by 6 cubic and periodic cells of 152 atoms, with no surface and no hydrogen of their own. They're fully oxidised (In at +3, Ga at +3, Sn at +4), so no cation dopes them, and they have no carriers. A learned potential cooled each from a melt, at 30 K/ps from 1,900 to 700 K, at no pressure. Its cations began mixed at random, and cells so small can't show whether they would separate. r²SCAN relaxed the cells to zero pressure, though a cube keeps a shear stress, mostly of 1 to 2 GPa, and aged them: it put a vacancy (neutral, and +2) or a proton at each O, or a hydride beside each metal atom, relaxed, undid that and relaxed again, and kept forms that were over 0.04 eV lower with no O–O or metal–metal bond. A wider search can still find lower ones. A sputtered or ALD film isn't made so, and its structure may differ.", "known_errors": "A random sample of defects was repeated, across some tens of amorphous oxides of In or Sn with various other cations. At the same structures, 34 r²SCAN levels differed in VASP by 0.03 eV, and 70 formation energies by 0.05 (root mean squares; 2 and 4% of the gap). From each method's conduction edge, 136 levels lay on average 0.53 eV higher in r²SCAN than in the RPA with G₀W₀'s edge, and 0.38 higher in HSE06 (20 and 14% of G₀W₀'s gap). DD-PBE0's and HISS's differed from the RPA's by 2 and 4% of it (root mean squares), though their gaps are 19 and 23% wider. None of those was a one-electron level, or that of a hydroxyl's own search. The following tests are of the same methods in amorphous In–Ga–Zn oxides, and not in this film. At 34 sites r²SCAN's search was repeated with twice the effort and another seed. Of their 60 forms, 49 kept their energy within 0.05 eV. Seven came out lower, by up to 0.4 eV (about 30% of r²SCAN's gap), and four higher, by up to 0.75. Forms in five compositions were relaxed again in cells eight times as large, in r²SCAN at the lower cutoff and with no new search. Some bare vacancies then gave their electrons to the band, and fell by 0.4 to 1.5 eV (30% of r²SCAN's gap or more), so the small cell can hold forms that a film wouldn't. They were all three neutral ones whose filled level lay within 0.3 eV of the conduction edge, three of 13 from there to 0.7, and seven of nine at +1 within 0.6, but none of 13 deeper forms. With electrons kept at the defect, 39 levels moved by 0.05 eV (root mean square; 4% of that gap), and 81 formation energies by 0.06, but 20 others, in which more than five atoms move over 0.5 Å, by 0.18 (15%). Where the ionised vacancy barely stays at its site, how far it settles depends on the search. ", "lab_check": "Nothing that this method gives for defects in this film has been checked against measurements. Against six measured amorphous oxides with Sn or Mg, HSE06's gaps were on average 31% too narrow, and HISS's and DD-PBE0's 12 and 15% off (root mean squares). What follows is of the same method in oxides of In, Ga and Zn alone. We found no measured thermodynamic level or formation energy of this defect in an amorphous film, so those and their trends with composition are unchecked. In crystalline ZnO, each method makes the vacancy deep, with no stable +1 charge, as is observed. Its filled level's depth there was 32% (1.0 eV) less than its absorption peak's energy in HSE06, which misses our bar of 0.8 eV, and 9 to 11% less in DD-PBE0 and HISS. With no bar set, 53 neutral vacancies' filled levels in amorphous InGaZnO₄ were compared with the mean optical depths of states in two sorts of transistor, which were put down to vacancies only by comparison with DFT. On average HSE06's were 17 and 31% too shallow, DD-PBE0's 36 and 13% too deep, and HISS's within 15%. HSE06's gap of amorphous InGaZnO₄ is 21% under measured ones, and DD-PBE0's and HISS's are 8 to 9% over.", "cell": {"atoms": "In19 Ga19 Sn19 O95", "side_Å": 12.44, "film's_density_g/cm³": 6.24}, "site": "cell 5, site 114 (InGaSn), an O that was chosen at random, apart from its cell's others", "that_O_in_the_perfect_film": {"its_metals_(and_how_many_O_each_has)": "Ga at 1.85 Å (5 O), Sn at 2.05 Å (6 O), In at 2.09 Å (5 O)", "Bader_charge_e": -1.32, "electron's_potential_energy_over_the_mean_at_O_eV": -0.02, "atoms_within_3.5_Å_xyz": "O 0.00 0.00 0.00; Ga 0.29 -0.63 -1.72; Sn -1.31 -0.94 1.26; In 0.97 1.49 1.10; O -0.27 0.16 2.64; O -1.47 -0.51 -2.27; O -2.64 0.57 0.77; O 0.80 1.03 -2.50; O 0.30 -2.22 1.80; O -1.94 -2.24 -0.15; O 2.42 0.19 1.83; In -2.60 0.92 -1.33; O 2.22 -0.86 -2.01; O 2.21 2.38 -0.36; O 0.33 -2.50 -2.17; Ga 1.47 -1.10 2.79; Ga 2.57 1.12 -1.82"}, "cell's_gap_eV": {"r²SCAN": 1.36, "HSE06": 2.4, "DD-PBE0": 3.29, "HISS": 3.39, "HSE06, relaxed": 2.48}, "calculated_static_permittivity_in_the_correction": 13.7, "charges": [{"charge": "+2", "starting_structures": "29, of which 7 went to another place or bonding", "has_settled_at_another_O_site": {"its_metals_(and_how_many_O_each_has)": "Ga at 1.86 Å (5 O), Ga at 1.89 Å (5 O), In at 2.05 Å (5 O)", "Bader_charge_e": -1.3, "electron's_potential_energy_over_the_mean_at_O_eV": 0.39}, "from_the_chosen_site_Å": 2.76, "film's_change": {"furthest_move": "O by 2.38 Å", "move_over_0.5_Å": "3 O", "bonds_broken": "2 Ga–O", "bonds_made": "1 In–O and 1 Sn–O"}, "atoms_within_3.5_Å_xyz": "Ga 1.90 -0.20 0.58; In -0.94 1.49 1.14; Ga -0.69 -1.98 0.18; O -1.75 1.14 -0.74; O 1.30 -1.88 0.27; O 1.08 0.63 2.02; O -0.49 -1.58 -1.73; O 2.19 1.41 -0.31; O -0.64 -1.64 2.10; O -2.46 -1.39 0.20; O 0.09 1.94 -2.45; In 0.16 -0.04 -3.18; Ga -2.94 -0.27 -1.23; O 0.17 3.18 0.41", "formation_energy_eV": {"r²SCAN": 2.92, "HSE06": 3.03, "DD-PBE0": 3.82, "HISS": 4.09, "HSE06, relaxed": 3.17}, "of_which_the_images'_correction_in_r²SCAN_eV": 0.46, "a_lower_form_one_hop_away": {"hop": "the vacancy moves", "barrier_in_r²SCAN_eV": 0.69, "formation_energy_eV": {"r²SCAN": 1.97, "HSE06": 2.13, "DD-PBE0": 2.92, "HISS": 3.22, "HSE06, relaxed": 2.25}}, "formation_energy_at_the_chosen_site,_before_it_settles_eV": {"r²SCAN": 3.87, "HSE06": 4.09, "DD-PBE0": 4.89, "HISS": 5.28, "HSE06, relaxed": 4.19}}, {"charge": "+1", "starting_structures": "2, of which 2 gave electrons to the conduction band", "no_form": "r²SCAN found none here, and the hybrids weren't tried."}, {"charge": "0", "starting_structures": "31, of which 2 gave electrons to the conduction band", "trapped_electrons": {"of_the_highest_filled_level": "In with 4 O has 18% (and gains 0.54 e), Ga with 4 O has 16% (and gains 0.52 e)", "closest_of_those_metals": "In–Ga at 2.97 Å, against 3.59 in the perfect film"}, "film's_change": {"furthest_move": "In by 0.45 Å", "bonds_broken": "1 In–O"}, "atoms_within_3.5_Å_xyz": "Ga 0.33 -0.54 -1.42; In 0.80 1.28 0.87; Sn -1.37 -0.98 1.30; O -1.41 -0.46 -2.04; O -0.29 0.10 2.63; O 0.78 1.10 -2.37; O -2.55 0.63 0.77; O 0.30 -2.22 1.76; O 2.38 0.18 1.75; O -1.96 -2.26 -0.10; O 2.19 -0.83 -1.95; In -2.70 0.95 -1.35; O 0.28 -2.43 -2.06; O 2.22 2.46 -0.35; Ga 1.47 -1.10 2.78; Ga 2.60 1.13 -1.83", "trapped_electrons'_Kohn–Sham_level_eV": {"r²SCAN": -0.75, "HSE06": -1.33, "DD-PBE0": -2.13, "HISS": -1.91, "HSE06, relaxed": -1.39}, "formation_energy_eV": {"r²SCAN": 4.17, "HSE06": 3.98, "DD-PBE0": 4.04, "HISS": 4.51, "HSE06, relaxed": 3.96}}], "level_(+2/0)_from_the_conduction_edge_eV": {"r²SCAN": 0.62, "HSE06": 0.47, "DD-PBE0": 0.11, "HISS": 0.21, "HSE06, relaxed": 0.4}, "that_level_with_the_lower_forms_one_hop_away_eV": {"r²SCAN": 1.1, "HSE06": 0.92, "DD-PBE0": 0.56, "HISS": 0.65, "HSE06, relaxed": 0.85}, "stable_charge_at_the_conduction_edge,_before_any_hop": {"r²SCAN": "+2", "HSE06": "+2", "DD-PBE0": "+2", "HISS": "+2", "HSE06, relaxed": "+2"}, "those_methods_agree_on_it": true, "levels_with_every_charge_at_the_chosen_site_eV": {"(+2/0)": {"r²SCAN": 0.15, "HSE06": -0.06, "DD-PBE0": -0.43, "HISS": -0.38, "HSE06, relaxed": -0.12}}, "note_on_the_runs": "A run of rough relaxations has up to four, with the time of all and the steps of the longest.", "run_times": ["rough r²SCAN relaxations of a search, in our DFT code, 29 runs (151 to 152 atoms): 82 to 979 s each on 4 vCPUs (AMD EPYC, AMD EPYC 9755, Intel Xeon).", "relaxations with a learned potential, and not DFT, 2 runs (151 atoms): 7 to 11 s each on one shared H100.", "r²SCAN relaxation and single point, in our DFT code, 4 runs (151 to 152 atoms): 196 to 308 s each on 8 vCPUs (AMD EPYC 9755, Intel Xeon).", "single points in HSE06, DD-PBE0, HISS, with the search for lower states, in our DFT code, 4 runs (151 to 152 atoms): 36 to 41 s each on one H100.", "HSE06 relaxation and single point, in our DFT code, 4 runs (151 to 152 atoms): 20 to 27 s each on one H100.", "the molecule O₂ in each method, in our DFT code (2 atoms): 188 s on 8 vCPUs (Intel Xeon).", "r²SCAN force constants by finite differences, in our DFT code (152 atoms): 225 s on 8 vCPUs (AMD EPYC 9755).", "single points in r²SCAN, HSE06, DD-PBE0, HISS, with the search for lower states, in our DFT code (152 atoms): 100 s on one H100.", "single points in HSE06, with the search for lower states, in our DFT code (152 atoms): 43 s on one H100."]}